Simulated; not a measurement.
{"formula": "EuBO3", "space_group": "P-1", "property": "refractive index and optical absorption", "method": {"name": "r²SCAN by independent particles, moved to HSE06's gap, without excitons, local fields, phonons or spin–orbit coupling", "program": "dft", "known_error": "We have no test on magnets, and in our tests on 54 other crystals with direct gaps over 1.2 eV, it missed the refractive index measured below the gap by 3% on average."}, "notes": ["Spin–orbit coupling, which is left out, splits a partly filled f shell, and may change the gap and this spectrum markedly.", "The onsets share the error of HSE06's gap. We have no test on trivalent europium, whose empty 4f level may set the gap, and in our tests on three chalcogenides of divalent europium, whose gaps start from 4f levels, HSE06 was 1 to 1.5 eV narrower than the measured gap.", "Coordinates of k are in the reciprocal axes of the conventional cell.", "The remaining notes are on the crystal's structure and ground state.", "A real form can lie above another if it is made at high pressure or temperature. DFT can also misrank two forms, as r²SCAN puts rutile above anatase, and hcp Co above bcc.", "r²SCAN puts Eu's filled 4f levels too high, which narrows the gap of a compound of divalent Eu or closes it, and its volume can be 5% too small. It also binds trivalent Eu too weakly, by about 0.6 eV for each Eu atom beyond its usual error, in our test against measurement.", "Beside the open 4f shell of trivalent Ce, Eu or Yb, the gap in r²SCAN usually opens at the 4f levels, and was 4 to 8 times too narrow in our tests on five oxides.", "r²SCAN can choose the wrong magnetic order, or give one to a crystal that really has none."], "caution": "Some of these results are doubtful; see the notes after them.", "values": {"refractive_index_at_long_wavelengths": 1.95, "electronic_permittivity": 3.81, "refractive_index_at_589_nm": 2.08, "refractive_index_at_589_nm_by_polarisation": {"at 46° from a": 1.88, "at 24° from c": 2.16, "at 15° from b": 2.19}, "birefringence_at_long_wavelengths": 0.212, "birefringence_at_589_nm": 0.313, "abbe_number": 5.9, "onset_of_direct_absorption_at_1_per_μm_eV": 2.85, "onset_above_band_gap_eV": 0.04, "onset_of_direct_absorption_at_10_per_μm_eV": 2.88, "direct_absorption_at_589_nm_per_μm": 0, "efficiency_of_an_ideal_solar_cell_0.5_μm_thick_by_direct_absorption_percent": 6.3}, "structure": {"cell": {"a": 6.257, "b": 6.471, "c": 6.483, "alpha": 92.96, "beta": 106.98, "gamma": 107.3}, "sites": [["Eu", "2i", 0.0462, 0.3363, 0.2664], ["Eu", "2i", 0.4427, 0.2223, 0.8142], ["B", "2i", 0.0198, 0.7797, 0.2405], ["B", "2i", 0.4882, 0.266, 0.2769], ["O", "2i", 0.0365, 0.0338, 0.7752], ["O", "2i", 0.0892, 0.369, 0.6441], ["O", "2i", 0.1493, 0.7124, 0.1286], ["O", "2i", 0.3774, 0.3829, 0.1311], ["O", "2i", 0.3786, 0.8378, 0.7975], ["O", "2i", 0.4465, 0.2537, 0.469]], "relaxed_in": "r²SCAN", "starting_structure": "a measured one from the Crystallography Open Database"}, "ground_state": {"method": "r²SCAN", "program": "dft", "energy_above_hull_meV_per_atom": 35, "magnetic_order": "ferromagnetic"}, "notes_on_the_results": {"notes": ["Every transition is moved up by 2.52 eV, which makes the least direct gap 2.85 eV, as in HSE06. The band gap in HSE06 is 2.81 eV, and without phonons nothing is absorbed between the two.", "The transition across r²SCAN's least direct gap, at a point near k = (0.02, 0.28, −0.02), is weak: its Kane energy 2|p|²/m is 0.02 eV, as a mean over polarisations. No transition at that point up to 3.0 eV higher has a mean Kane energy of 1 eV. But absorption is strong just above that gap, so the transition across the least direct gap doesn't describe the edge.", "The polarisations' onsets lie close together: their spread, from where one reaches 1 per μm to where all do, is 0.02 eV.", "Up to 10 eV, the mean ε₂, smoothed, has peaks of 3.9 at 3.3 eV, 0.85 at 4.9 eV and 0.36 at 7.8 eV.", "Sunlight (AM1.5G) offers 3.0 mA/cm² above the band gap of 2.81 eV, of which a film 500 nm thick on a mirror, with no reflection at its front, absorbs 2.7. With only the radiative loss of a perfect absorber with that gap, a film's efficiency would be 6.3%. That is as uncertain as the absorption near the edge.", "The shift exceeds the gap that it corrects, so the strength of the absorption near the edge is uncertain. Where that absorption is strong, the index is uncertain too, even at long wavelengths. In a magnet one shift for all transitions is crude, and those within an ion's own shell, which colour many such crystals, are missing. Local fields, which are strong in a molecule or a molecular ion, would lower the index most along its bonds, and can halve the birefringence. r²SCAN misplaces the f levels of Eu, so the transitions from or to them are unreliable.", "The remaining notes are on the crystal's structure and ground state.", "The crystal lies 35 meV per atom above another structure of this formula, one built by analogy with a form of GdBO₃, in space group C2/c.", "Its Eu has a moment of about 6 μB, which marks it as trivalent, or nearly so. The real trivalent ion has no moment in its ground state, since its orbital moment, which is left out here, cancels its spin. r²SCAN also puts its one empty majority-spin 4f level at or just above the Fermi level, which closes any real gap or makes it far too narrow."]}, "run_times": {"this_property": ["HSE06 single point with band energies (20 atoms, 36 k-points, bands at 7 k-points, spin-polarised): 2.6 min on 16 vCPUs (AMD EPYC).", "r²SCAN single point with independent-particle optics, 2 runs (20 atoms, 180 k-points, spin-polarised): 4.1 min (1 k-point for the optics, 71 empty bands) and 11 min (103 empty bands) on 16 vCPUs (AMD EPYC).", "Together these used 4.7 vCPU-hours."]}}